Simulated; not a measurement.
{"formula": "LiScMo2O8", "space_group": "P-3m1", "property": "band gap", "method": {"name": "HSE06, without phonons or spin–orbit coupling, but for the values that name the coupling", "program": "dft"}, "structure": {"cell": {"a": 5.78, "c": 5.823}, "sites": [["Li", "1a", 0, 0, 0], ["Sc", "1b", 0, 0, 0.5], ["Mo", "2d", "1/3", "2/3", 0.1862], ["O", "2d", "1/3", "2/3", 0.8941], ["O", "6i", 0.1619, 0.8381, 0.2743]], "relaxed_in": "r²SCAN", "starting_structure": "a calculated one from the Open Quantum Materials Database"}, "values": {"band_gap_eV": 5.21, "gap_type": "indirect, but nearly direct", "valence_top_at": "Γ", "conduction_bottom_at": "A", "least_direct_gap_eV": 5.22, "least_direct_gap_at": "Γ", "band_gap_with_spin_orbit_eV": 5.2}, "ground_state": {"method": "r²SCAN", "program": "dft", "energy_above_hull_meV_per_atom": 50, "band_gap_eV": 4.11, "magnetic_order": "none"}, "notes_on_the_results": {"notes": ["The gap with spin–orbit coupling is HSE06's, less the 0.01 eV that the coupling takes from the gap in r²SCAN on this structure."], "on_the_method": {"known_error": "In our tests on 35 oxides of early transition metals to which it gave over 4 eV, HSE06's gap was always wider than the measured one, mostly an edge of absorption, by 1.0 eV on average."}}, "run_times": {"this_property": ["HSE06 single point with band energies (12 atoms, 48 k-points, bands at 1 k-point): 12 s on 16 vCPUs (Intel Xeon).", "r²SCAN+SOC single point with band energies (12 atoms, 4×4×4 k-mesh, with a search for the band edges over many further k-points): 6 s on 16 vCPUs (Intel Xeon).", "Together these used 4.8 vCPU-minutes.", "Of these, the runs added for a study of the band edges with spin–orbit coupling (methods run: r²SCAN+SOC) used 96 vCPU-seconds.", "A calculation may also rest on runs that weren't added for it."]}}